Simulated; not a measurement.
{"formula": "Th2CoB10", "space_group": "Pbam", "property": "optical response and colour of a metal", "method": {"name": "r²SCAN", "program": "dft", "known_error": "In our tests on 21 metals, its reflectance near 633 nm missed the measured one by 4 percentage points in the median, but by 19 to 28 in copper, TiN and AuAl₂, and in an earlier test by 38 in VN."}, "notes": ["The spectrum is that of independent particles, without local fields or spin–orbit coupling. The free electrons' damping isn't calculated, but taken as 0.1 eV. The transitions between bands are smeared by 0.1 eV, and their lifetimes, which would smooth peaks and dips, are left out.", "A reflectance is a flat surface's at normal incidence, and the colour is that of its mirror reflection in daylight. They and ε are means over polarisations. The film is free-standing and has that mean ε, and the sunlight is AM1.5G. The sphere is far smaller than the wavelength, and a value for a range is a mean over photon energy. The dip is the lowest clear local minimum from 390 to 750 nm, and its place is only rough.", "The lowest plasmon is taken as the first energy at which ε₁ rises through zero with an ε₂ under 2, or under 5 if that zero is sharp. The strongest peak of energy loss can lie far higher. Over 8 eV ε₁ often grazes zero, so the plasmon can be many eV wide, and another zero could have counted. Its energy hasn't been tested against measurement."], "values": {"unscreened_plasma_energy_of_free_electrons_eV": 3.45, "least_unscreened_plasma_energy_over_polarisations_eV": 2.59, "polarisation_of_plasmon_and_onset": "along c", "lowest_plasmon_eV": 18.13, "interband_onset_eV": null, "reflectance_percent": {"450 nm": 37, "550 nm": 36, "633 nm": 37, "650 nm": 38}, "permittivity_at_633_nm": {"ε1": 3.5, "ε2": 10}, "dip_in_reflectance": {"wavelength_nm": 570, "reflectance_percent": 36}, "interband_ε2": {"0.5 eV": 40, "0.75 eV": 24, "1 eV": 23, "1.25 eV": 20, "1.5 eV": 16, "2 eV": 9.9, "3 eV": 11, "5 eV": 10}, "colour_CIELAB": {"L*": 67, "a*": 1, "b*": -1, "C*": 1}, "sunlight_absorbed_by_an_opaque_piece_percent": 52, "daylight_through_a_10_nm_film_percent": 40, "width_of_hyperbolic_range_eV": 0.0, "absorption_of_a_small_sphere_in_water_um2_per_um3": {"400 to 700 nm": 14, "700 to 1350 nm": 8.6}, "mean_interband_ε2_from_800_to_2500_nm": 23}, "structure": {"cell": {"a": 5.614, "b": 11.202, "c": 4.178}, "sites": [["Th", "4g", 0.1988, 0.3659, 0], ["Co", "2b", 0, 0, 0.5], ["B", "4h", 0.0344, 0.1871, 0.5], ["B", "4h", 0.1275, 0.54, 0.5], ["B", "4h", 0.1531, 0.6971, 0.5], ["B", "8i", 0.2001, 0.1131, 0.2003]], "relaxed_in": "r²SCAN", "starting_structure": "a measured one from the Crystallography Open Database"}, "ground_state": {"method": "r²SCAN", "program": "dft", "energy_above_hull_meV_per_atom": 0, "magnetic_order": "none"}, "notes_on_the_results": {"notes": ["The free electrons' plasma energy is 3.45 eV (3.4 along a, 2.6 along b and 4.2 along c). The plasmon is given for light polarised along c, where the crystal conducts best. That polarisation's ε₁ first rises through zero at 1.63 eV, but with an ε₂ of 7.4 that is too damped to count as a plasmon. The lowest zero that is sharp, or has little loss, is the plasmon at 18.13 eV.", "Up to 8 eV, the mean ε₂ of the transitions between bands has a local peak of 12 at 3.2 eV. For light polarised along c, the ε₂ of the transitions between bands is already over 1 at 0.3 eV, the lowest energy that is looked at, so no onset is given. A clear window, in which it stays under 1 just above the plasmon, is looked for only where the plasmon lies under 5 eV.", "At 633 nm, depending on the polarisation, it reflects 39% along a, 39% along b and 34% along c, a contrast of 5 points.", "The absorption of a small sphere of it in water has no strong, clear peak between 0.5 and 5 eV, but rises to 42 μm² per μm³ by 5 eV. The sphere's plasmon needs ε₁ near −3.5 and a small ε₂.", "From 0.55 eV to 1.50 eV, ε₁ is negative for one polarisation and positive for another, and that is the widest of several such stretches. But to count as hyperbolic it has to be larger in size than ε₂ in both, and no such range is 0.05 eV wide. Within that stretch it comes nearest at 0.84 eV, where ε is −0.69 + 23i along a, 13 + 31i along b and −30 + 22i along c."]}, "run_times": {"this_property": ["r²SCAN single point with independent-particle optics (26 atoms, 240 k-points, 147 empty bands): 33 min on 16 vCPUs (AMD EPYC)."]}}